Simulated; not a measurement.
{"formula": "Cu2CoMn3(PO4)6", "space_group": "P1", "property": "relaxed structure and formation energy", "method": {"name": "r²SCAN+U (U = 2.3 eV on Co and 1.7 eV on Mn)", "program": "dft", "known_error": "On oxides and halides with a U in our tests, it missed measured formation enthalpies by 0.03 eV per atom and volumes by 1% on average. Its competing phases and elements may have used any of our builds. Put on one zero, their energies agreed within 0.13 meV per atom in nine of ten, but about one magnetic run in fifty ended in another state."}, "notes": ["A learned potential took the relaxation's first steps, and DFT finished it. No distortion of lower symmetry was looked for, except any that an order of spins or orbitals brings, so the crystal may be unstable against one.", "The hull is built from a list of measured and predicted phases of these elements, in the same method. Most of those were relaxed by a learned potential and then loosely by DFT, which in a few left the potential's cell as it was.", "The energies of the metals with a U, and of O₂, F₂ and Cl₂, each have a shift that is fitted to measured formation enthalpies.", "A label such as Cu1 counts that element's sites, in the structure's order.", "The formation energy is relative to fcc Cu, Co's fitted energy, Mn's fitted energy, black P (measured enthalpies usually start from red P or else from white P, which lies higher) and O₂'s fitted energy.", "r²SCAN binds monovalent Cu in oxides too weakly against divalent Cu and the metal, by about 0.1 eV for each Cu atom in our test against measurement. So it makes Cu₂O unstable against CuO and Cu, though the real one is stable.", "r²SCAN+U can choose the wrong magnetic order, or give one to a crystal that really has none.", "With a U, an order of the d orbitals can distort a crystal far more than it really does."], "caution": "Some of these results are doubtful; see the notes after them.", "values": {"formation_energy_eV_per_atom": -2.024, "energy_above_hull_meV_per_atom": 57, "band_gap_eV": 0.55, "gap_is_direct": false, "least_direct_gap_eV": 0.61, "density_g_per_cm3": 3.65, "volume_Å3_per_atom": 11.64, "magnetic_order": "ferrimagnetic", "kind_of_order_is_decided_in_this_method": false, "net_moment_μB_per_formula_unit": 2.0, "dimensions_of_bonding": 3, "is_polar": true, "nearest_neighbours_Å": {"P–O": 1.49, "Mn–O": 1.83, "Co–O": 1.86, "Cu–O": 1.98}, "neighbours": {"Cu1 and Cu2": "6 O at 1.98 to 2.41 Å", "Co": "6 O at 1.86 to 2.12 Å [CoO₆ octahedron, uneven bonds, angles 74 to 101°]", "Mn1": "6 O at 1.87 to 2.24 Å [MnO₆ octahedron, uneven bonds, angles 73 to 103°]", "Mn2 and Mn3": "6 O at 1.83 to 2.00 Å [MnO₆ octahedron, angles 77 to 100°]", "P1, P2, P3, P4, P5 and P6": "4 O at 1.49 to 1.58 Å", "O1 and O6": "1 P at 1.54 to 1.55 Å, 1 Cu at 1.98 to 2.03 Å and 1 Co at 2.09 to 2.12 Å", "O2, O9, O13, O14, O17 and O22": "1 P at 1.55 to 1.58 Å, 1 Mn at 1.87 to 2.03 Å and 1 Cu at 2.05 to 2.29 Å", "O3, O7, O11, O12, O15, O16, O19, O20 and O24": "1 P at 1.49 to 1.53 Å and 1 Mn at 1.83 to 2.00 Å (P–O–Mn 148 to 154°)", "O4, O8 and O23": "1 P at 1.50 to 1.52 Å and 1 Co at 1.86 to 1.96 Å (P–O–Co 149 to 152°)", "O5": "1 P at 1.54 Å, 1 Cu at 1.98 Å (P–O–Cu 143°) and 1 Mn at 2.24 Å", "O10": "1 P at 1.54 Å, 1 Mn at 1.88 Å (P–O–Mn 134°) and 1 Cu at 2.40 Å", "O18": "1 P at 1.57 Å, 1 Mn at 1.93 Å and 1 Cu at 2.04 Å", "O21": "1 P at 1.53 Å, 1 Co at 1.91 Å (P–O–Co 135°) and 1 Cu at 2.41 Å"}, "shortest_distances_of_other_pairs_Å": {"Cu–Mn": 2.87, "Cu–Co": 2.92}, "lowest_mixture_of_other_formulas": [{"formula": "MnPO4", "space_group": "P2_1/c", "share_of_atoms": 0.5, "formation_energy_eV_per_atom": -2.34, "structure_is_by_analogy": true}, {"formula": "CuCoP2O7", "space_group": "P2_1/c", "share_of_atoms": 0.306, "formation_energy_eV_per_atom": -2.027, "structure_is_by_analogy": true}, {"formula": "Cu2P2O7", "space_group": "C2/c", "share_of_atoms": 0.153, "formation_energy_eV_per_atom": -1.905, "structure_is_from": "the Materials Project"}, {"formula": "O2", "share_of_atoms": 0.042}], "energy_above_that_mixture_meV_per_atom": 57}, "structure": {"cell": {"a": 8.168, "b": 8.273, "c": 8.439, "alpha": 117.64, "beta": 92.27, "gamma": 118.37}, "sites": [["Cu", "1a", 0, 0, 0], ["Cu", "1a", 0.4921, 0.9881, 0.4851], ["Co", "1a", 0.135, 0.7073, 0.8462], ["Mn", "1a", 0.3595, 0.2864, 0.6419], ["Mn", "1a", 0.636, 0.7094, 0.3473], ["Mn", "1a", 0.8555, 0.2807, 0.1349], ["P", "1a", 0.0349, 0.7791, 0.2393], ["P", "1a", 0.2475, 0.5076, 0.4556], ["P", "1a", 0.4476, 0.2166, 0.964], ["P", "1a", 0.5504, 0.7904, 0.0316], ["P", "1a", 0.7433, 0.4782, 0.5212], ["P", "1a", 0.9485, 0.1978, 0.7397], ["O", "1a", 0.0426, 0.8214, 0.0788], ["O", "1a", 0.0879, 0.3331, 0.2556], ["O", "1a", 0.1099, 0.1687, 0.6838], ["O", "1a", 0.1937, 0.6382, 0.6092], ["O", "1a", 0.2355, 0.941, 0.3995], ["O", "1a", 0.2438, 0.0373, 0.9419], ["O", "1a", 0.3048, 0.3753, 0.4914], ["O", "1a", 0.382, 0.813, 0.9921], ["O", "1a", 0.414, 0.6836, 0.4285], ["O", "1a", 0.4458, 0.1928, 0.7717], ["O", "1a", 0.4874, 0.4368, 0.1202], ["O", "1a", 0.5311, 0.5882, 0.8777], ["O", "1a", 0.5623, 0.8182, 0.2272], ["O", "1a", 0.5796, 0.2923, 0.5358], ["O", "1a", 0.6062, 0.1806, 0.0062], ["O", "1a", 0.6691, 0.5968, 0.4792], ["O", "1a", 0.7456, 0.0132, 0.5716], ["O", "1a", 0.7566, 0.9846, 0.0645], ["O", "1a", 0.8112, 0.3645, 0.3652], ["O", "1a", 0.8788, 0.8105, 0.3162], ["O", "1a", 0.9042, 0.6586, 0.7153], ["O", "1a", 0.9296, 0.1624, 0.9078], ["O", "1a", 0.9787, 0.4125, 0.7943], ["O", "1a", 0.9829, 0.5468, 0.1598]], "relaxed_in": "r²SCAN+U (U = 2.3 eV on Co and 1.7 eV on Mn)", "before_relaxation": {"source": "a calculated one from the Alexandria database", "space_group": "R3", "cell": {"a": 8.524, "c": 20.751}, "sites": [["Cu", "3a", 0, 0, 0], ["Cu", "3a", 0, 0, 0.4974], ["Co", "3a", 0, 0, 0.1407], ["Mn", "3a", 0, 0, 0.3555], ["Mn", "3a", 0, 0, 0.6392], ["Mn", "3a", 0, 0, 0.8556], ["P", "9b", 0.0003, 0.2897, 0.7467], ["P", "9b", 0.0425, 0.6676, 0.9143], ["O", "9b", 0.0019, 0.8032, 0.1855], ["O", "9b", 0.0026, 0.1925, 0.6848], ["O", "9b", 0.0191, 0.8382, 0.9206], ["O", "9b", 0.0299, 0.1867, 0.4193], ["O", "9b", 0.1401, 0.472, 0.4759], ["O", "9b", 0.1412, 0.6724, 0.9766], ["O", "9b", 0.1667, 0.4824, 0.7412], ["O", "9b", 0.1725, 0.6879, 0.2429]]}}, "notes_on_the_results": {"notes": ["The crystal's relaxation began in space group R3 with 36 atoms in the primitive cell, and didn't keep that symmetry.", "Through its 6 O, Cu1 shares faces with 1 Co and 1 Mn, and corners with 6 P. Through its 6 O, Cu2 shares faces with 2 Mn, and corners with 6 P. Through its 6 O, Co shares a face with 1 Cu, and corners with 6 P. Through its 6 O, each Mn shares a face with 1 Cu, and corners with 6 P. Through its 4 O, each P shares corners with 2 Cu, 1 Co and 3 Mn.", "No other structure of this formula was found to lie lower.", "Occupations of the d shells' natural orbitals, out of 1 for each spin, with U = 2.3 eV on Co and 1.7 eV on Mn: Co, majority 1.00 × 3, 0.99 × 2 and minority 1.00, 0.30, 0.21, 0.16, 0.14; Mn1, majority 0.99 × 3, 0.96, 0.40 and minority 0.23, 0.14, 0.09, 0.07, 0.06; Mn2, majority 0.99 × 3, 0.46, 0.45 and minority 0.30, 0.28, 0.16, 0.15, 0.12; Mn3, majority 0.99 × 3, 0.46, 0.45 and minority 0.30, 0.28, 0.16, 0.14, 0.12.", "The electrons with a U may settle in several states, and this is the lowest that a search found in this cell. The orbitals with a U have less symmetry than the starting structure, and the atoms were free to follow.", "The band gap is indirect, from the zone-boundary point k = (0, 0.5, −0.5) to the zone-boundary point k = (0.5, −0.5, 0). Both edges of the gap belong to the minority spin. The least direct gap within one spin lies at the zone-boundary point k = (0.5, −0.5, 0). Here k is in the reciprocal axes of the conventional cell.", "The crystal has moments on Cu, which has no U, and in our tests on such compounds the gap in r²SCAN+U was typically a third of HSE06's."]}, "run_times": {"relaxation_and_ground_state": ["The learned potential PET-OMat, first guess at the structure, which DFT may not use (36 atoms): 14 s on 4 vCPUs (AMD EPYC).", "r²SCAN+U single point, 39 runs: from 32 s to 11 min (both of those: 36 atoms, 4×4×4 k-mesh, spin-polarised, light settings) on 16 vCPUs (AMD EPYC), summing to 63 min.", "r²SCAN+U single point (72 atoms, 32 k-points, spin-polarised, light settings): 3.3 min on 32 vCPUs (AMD EPYC).", "r²SCAN+U search for the lowest filling of the orbitals, 3 runs (36 atoms, spin-polarised, light settings): from 11 min (8 k-points) to 24 min (9 k-points) on 4 vCPUs (AMD EPYC), summing to 58 min.", "r²SCAN+U search for the lowest filling of the orbitals (72 atoms, 4 k-points, spin-polarised, light settings): 81 s on 16 vCPUs (AMD EPYC).", "r²SCAN+U single point, 162 runs (spin-polarised): from 18 s (36 atoms, 4×4×4 k-mesh, light settings) to 5.5 min (72 atoms, 64 k-points) on 16 vCPUs (AMD EPYC), summing to 3.0 h.", "r²SCAN+U relaxation, 4 runs (36 atoms, 98 k-points, spin-polarised): from 12 min (11 steps) to 16 min (14 steps) on 16 vCPUs (AMD EPYC), summing to 54 min.", "r²SCAN+U relaxation, 13 runs (spin-polarised): from 83 s (36 atoms, 98 k-points, 7 steps) to 20 min (72 atoms, 60 k-points, 23 steps) on 16 vCPUs (AMD EPYC), summing to 2.2 h.", "r²SCAN+U single point with band energies, 3 runs (36 atoms, 5×5×5 k-mesh, spin-polarised): from 2.1 min (bands at 15 k-points) to 4.5 min (bands at 231 k-points) on 16 vCPUs (AMD EPYC), summing to 9.5 min.", "Together these used 122 vCPU-hours."]}}